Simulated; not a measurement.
{"property": "hyperfine couplings of a paramagnetic defect, as ESR and ENDOR would see them", "host": "α-quartz SiO₂", "formula": "SiO2", "defect": "B on a site of Si next to an interstitial H", "symbol": "B_Si–H_i", "charge": -1, "spin_S": "1/2", "method": "Every coupling is calculated by DFT, and not measured, in the plane-wave PAW program VASP 6.6.1 (a patched build), with the tensors as in Szász, Hornos, Marsman and Gali (Phys. Rev. B 88, 075202). Each is under its method's name: the screened hybrid HSE06; DD-PBE0, an unscreened hybrid with a share of 1/ε∞ = 0.417 of exact exchange (with ε∞ from r²SCAN in our DFT code); the meta-GGA r²SCAN; or the GGA PBEsol. With less exact exchange a trapped carrier tends to spread further. The cell has 144 sites, on r²SCAN's lattice from our DFT code, with the Γ point alone, a cutoff of 400 eV and the PAW files B, H, O and Si_GW. The starting structure and the spin came from an earlier search over sites, shapes and spins, in r²SCAN and HSE06 in our DFT code. HSE06 relaxed it at that spin, aiming at forces under 0.05 eV/Å. Each method was then made self-consistent at that one structure and spin, from HSE06's orbitals. The contact term includes VASP's perturbative term for the core's polarisation at B and O, which VASP finds with a GGA's potential in every method. It leaves out the frozen core's polarisation at Si. The calculation is scalar-relativistic, with no spin–orbit coupling, and so has no g shift and no orbital term. It has no vibrations either. Nuclear spins, moments and abundances are from EasySpin's table, after Stone (IAEA INDC(NDS)-0658 and 0650).", "lab_check": "For nuclei other than transition-metal guests' own, the method passed its check against 73 measured couplings of 45 centres: HSE06's median error in a coupling's size was 7%, with 65 within 30%. DD-PBE0's was 7%, r²SCAN's 10% and PBEsol's 19%. HSE06's median error in 16 measured quadrupole couplings' sizes was 8%, and 58 of 71 centres had the point group of their source's model. Signs weren't checked, and many of the measured values were read from abstracts or from others' tables. Another 8 measured centres have no finished calculation.", "known_error": "In tests in HSE06 on a few centres, the largest coupling of the atom with the most spin changed by up to 7% in a cell twice as large (5 centres, in SiC, AlN, Si₃N₄ and HfO₂), by up to 3% with a higher cutoff and finer grids (9 centres), and by under 1% when relaxed further (10). In the first two of those tests, weaker couplings changed by up to 11% and 6%. All of those were at the Γ point. For five more centres in smaller cells of InGaZnO₄, In₂O₃ and ZnO, three of them at a mean-value point, the higher cutoff and finer grids changed none by over 4%. In narrower gaps the spin reaches further, and the errors are larger: for Se⁺ in Si, in PBEsol, 512 sites on a mesh changed the nearest Si's coupling by about 20%, and a weaker one by over a factor of two. Each PAW file was tested on a few small radicals or free ions, against all-electron X2C in PySCF in the same functional, with the coupling's operator by our own code. Each isotope below has VASP's error in a for the worst test with s-like spin, and for the worst with pure p or d spin, whose a comes from polarisation alone, where there was such a test. Those errors are percentages of the all-electron HSE06 value, and a positive one lies on the side away from zero. With p or d spin, much of r²SCAN's and PBEsol's difference from HSE06 in a is this error in the core's treatment, so b and the atoms' spins compare the functionals more fairly. The field gradients weren't tested in that way. Quadrupole couplings of B, Zn, Ga, Ge and In may be somewhat off. Searching 61 defects again, with three times the random moves, found a lower state at 7 of their 183 stable charges (4%).", "definitions": "Couplings are for H = S·A·I, with the state's whole spin S, and include the sign of the isotope's magnetic moment. The isotropic part a is the contact term. The axial part b is half of the dipolar principal value of largest size, so an axial tensor has a + 2b along its axis and a − b across it. At g = 2, 28.0 MHz splits a line by 1 mT. Vzz is the electric field gradient's principal value of largest size, and η is |Vxx − Vyy|/|Vzz|. In the methods other than HSE06, b and Vzz are from the principal values whose axes lie nearest to HSE06's. An atom's spin is the net spin, in electrons, of all the space that is nearer to it than to any other atom, so a vacancy's is shared among its neighbours. The parts by angular momentum are those within its PAW sphere, which misses much of a diffuse orbital and can take in some of a neighbour's. Places are in Å from the defect's middle. They and the axes are in the Cartesian frame of the primitive cell below. A small v is a vacancy.", "notes": ["In the search this charge was never the lowest, at any Fermi level in the gap, so it would be seen only out of equilibrium, as after light or irradiation."], "structure_in_HSE06": {"in_words": "One B lies on a 4-fold site of Si, with 4 O at 1.46 to 1.47 Å. One H lies between the sites, with 7 O at 2.21 to 2.60 Å and 2 Si at 2.37 to 2.47 Å. Those two atoms are 2.69 Å apart.", "atoms_as_element_x_y_z_spin": ["B 0.27 -0.02 1.32 0.00", "H -0.27 0.02 -1.32 0.82", "O -0.61 1.03 1.84 0.00", "O 1.09 -0.55 2.41 0.00", "O -0.57 -1.08 0.74 0.03", "O 1.16 0.54 0.28 0.04"]}, "spin_on_all_atoms_by_element": {"HSE06": {"B": 0.0, "H": 0.82, "O": 0.18, "Si": 0.0}, "DD-PBE0": {"B": 0.0, "H": 0.83, "O": 0.17, "Si": 0.0}, "r²SCAN": {"B": 0.0, "H": 0.8, "O": 0.2, "Si": 0.0}, "PBEsol": {"B": 0.0, "H": 0.77, "O": 0.21, "Si": 0.01}}, "isotopes": {"¹H": {"I": "1/2", "γ/2π_MHz/T": 42.577, "natural_abundance_percent": 99.9885, "tests_on_radicals": {"with s-like spin": {"all_electron_a_in_HSE06_MHz": 1440, "VASP's_error_percent": {"HSE06": 0, "r²SCAN": 1, "PBEsol": 0}}}}, "¹¹B": {"I": "3/2", "γ/2π_MHz/T": 13.663, "Q_barn": 0.04059, "natural_abundance_percent": 80.1, "tests_on_radicals": {"with s-like spin": {"all_electron_a_in_HSE06_MHz": 375, "VASP's_error_percent": {"HSE06": 1, "r²SCAN": 2, "PBEsol": 4}}, "with pure p spin": {"all_electron_a_in_HSE06_MHz": -22.0, "VASP's_error_percent": {"HSE06": 99, "r²SCAN": -81, "PBEsol": 5}}, "VASP's_error_in_b_in_HSE06_percent": 2}}, "¹⁷O": {"I": "5/2", "γ/2π_MHz/T": -5.774, "Q_barn": -0.0256, "natural_abundance_percent": 0.038, "tests_on_radicals": {"with s-like spin": {"all_electron_a_in_HSE06_MHz": -275, "VASP's_error_percent": {"HSE06": 3, "r²SCAN": 15, "PBEsol": 6}}, "with pure p spin": {"all_electron_a_in_HSE06_MHz": -58.8, "VASP's_error_percent": {"HSE06": 5, "r²SCAN": 69, "PBEsol": 19}}, "VASP's_error_in_b_in_HSE06_percent": 2}}, "²⁹Si": {"I": "1/2", "γ/2π_MHz/T": -8.465, "natural_abundance_percent": 4.6832, "tests_on_radicals": {"with s-like spin": {"all_electron_a_in_HSE06_MHz": -416, "VASP's_error_percent": {"HSE06": 1, "r²SCAN": -5, "PBEsol": 2}}, "with pure p spin": {"all_electron_a_in_HSE06_MHz": -145, "VASP's_error_percent": {"HSE06": 3, "r²SCAN": -15, "PBEsol": 8}}, "VASP's_error_in_b_in_HSE06_percent": -1}}}, "about_the_shells": "No symmetry was imposed on the runs. The approximate point group has those of the crystal's operations that keep the nearby atoms within 0.07 Å (0.2 Å in a flexible network, if its bonds match), and the main spins and their couplings within 15%, in HSE06 or on a mesh if one was run. Spins and tensors are averaged over it, since the supercell and its k-point often have less symmetry than the defect. Where they split like nuclei by more than that, the group found is too low. A shell is the nuclei of one element that lie about as far from the defect's middle and whose principal values match within about 5% of the largest, by symmetry or by chance. Its values are their mean, and its place, neighbours and axis are those of one of them. Only the defect's own atoms, those with the most spin and the most strongly coupled are given, and none that lies nearly as close to the defect's image in the next cell. The values are for one frozen structure, whose spin can be gathered on fewer atoms than ESR finds. A real centre that hops or tunnels between like distortions shows their average, and one on another of the host's sites may differ.", "approximate_point_group": "C1", "shells": [{"nucleus": "¹H", "count": 1, "role": "the defect's own and the one with the most spin in HSE06", "place_Å": "-0.27 0.02 -1.32", "neighbours": "6 O at 2.21 to 2.49 Å and 2 Si at 2.37 to 2.47 Å", "spin_on_each_atom": {"HSE06": 0.816, "DD-PBE0": 0.828, "r²SCAN": 0.8, "PBEsol": 0.773}, "spin_in_its_sphere_in_HSE06": {"s": 0.38, "p": 0.001}, "isotropic_a_MHz": {"HSE06": 1426, "DD-PBE0": 1441, "r²SCAN": 1426, "PBEsol": 1310}, "axial_b_MHz": {"HSE06": 3.27, "DD-PBE0": 3.28, "r²SCAN": 3.23, "PBEsol": 3.25}, "principal_values_in_HSE06_MHz": [1433, 1424, 1422]}, {"nucleus": "¹¹B", "count": 1, "role": "the defect's own", "place_Å": "0.27 -0.02 1.32", "from_the_nearest_atom_with_the_most_spin_Å": 2.69, "neighbours": "4 O at 1.46 to 1.47 Å", "spin_on_each_atom": {"HSE06": 0.0, "DD-PBE0": 0.0, "r²SCAN": 0.0, "PBEsol": 0.001}, "isotropic_a_MHz": {"HSE06": -0.74, "DD-PBE0": -0.88, "r²SCAN": -1.13, "PBEsol": -0.74}, "core's_part_of_a_in_HSE06_MHz": 0.02, "axial_b_MHz": {"HSE06": 1.11, "DD-PBE0": 1.12, "r²SCAN": 1.11, "PBEsol": 1.07}, "principal_values_in_HSE06_MHz": [-2.22, -1.47, 1.47], "axis_of_b_in_HSE06": "0.19 0.03 0.98", "quadrupole_coupling_eQVzz/h_MHz": {"HSE06": 0.14, "DD-PBE0": 0.14, "r²SCAN": 0.15, "PBEsol": 0.14}}, {"nucleus": "¹⁷O", "count": 1, "place_Å": "-1.83 -1.73 -1.55", "from_the_nearest_atom_with_the_most_spin_Å": 2.35, "neighbours": "2 Si at 1.60 to 1.63 Å", "spin_on_each_atom": {"HSE06": 0.023, "DD-PBE0": 0.022, "r²SCAN": 0.025, "PBEsol": 0.027}, "spin_in_its_sphere_in_HSE06": {"s": 0.003, "p": 0.017}, "isotropic_a_MHz": {"HSE06": -28.0, "DD-PBE0": -28.1, "r²SCAN": -31.1, "PBEsol": -29.2}, "core's_part_of_a_in_HSE06_MHz": 2.49, "axial_b_MHz": {"HSE06": -3.99, "DD-PBE0": -3.93, "r²SCAN": -4.43, "PBEsol": -4.21}, "principal_values_in_HSE06_MHz": [-36.0, -24.1, -23.9], "axis_of_b_in_HSE06": "0.59 0.80 -0.09", "quadrupole_coupling_eQVzz/h_MHz": {"HSE06": -5.72, "DD-PBE0": -5.82, "r²SCAN": -5.46, "PBEsol": -5.4}, "η_in_HSE06": 0.1}, {"nucleus": "¹⁷O", "count": 1, "place_Å": "1.16 0.54 0.28", "from_the_nearest_atom_with_the_most_spin_Å": 2.21, "neighbours": "1 B at 1.47 Å and 1 Si at 1.58 Å", "spin_on_each_atom": {"HSE06": 0.037, "DD-PBE0": 0.035, "r²SCAN": 0.042, "PBEsol": 0.044}, "spin_in_its_sphere_in_HSE06": {"s": 0.003, "p": 0.031}, "isotropic_a_MHz": {"HSE06": -20.2, "DD-PBE0": -21.7, "r²SCAN": -23.6, "PBEsol": -17.9}, "core's_part_of_a_in_HSE06_MHz": 5.32, "axial_b_MHz": {"HSE06": -7.12, "DD-PBE0": -6.94, "r²SCAN": -8.12, "PBEsol": -7.82}, "principal_values_in_HSE06_MHz": [-34.4, -13.1, -13.0], "axis_of_b_in_HSE06": "0.54 0.20 0.82", "quadrupole_coupling_eQVzz/h_MHz": {"HSE06": -6.19, "DD-PBE0": -6.28, "r²SCAN": -5.92, "PBEsol": -5.84}, "η_in_HSE06": 0.12}, {"nucleus": "¹⁷O", "count": 1, "place_Å": "-1.87 1.77 -1.25", "from_the_nearest_atom_with_the_most_spin_Å": 2.38, "neighbours": "2 Si at 1.60 to 1.61 Å", "spin_on_each_atom": {"HSE06": 0.02, "DD-PBE0": 0.019, "r²SCAN": 0.022, "PBEsol": 0.023}, "spin_in_its_sphere_in_HSE06": {"s": 0.003, "p": 0.014}, "isotropic_a_MHz": {"HSE06": -25.1, "DD-PBE0": -25.0, "r²SCAN": -28.2, "PBEsol": -26.7}, "core's_part_of_a_in_HSE06_MHz": 2.14, "axial_b_MHz": {"HSE06": -3.53, "DD-PBE0": -3.47, "r²SCAN": -3.93, "PBEsol": -3.7}, "principal_values_in_HSE06_MHz": [-32.1, -21.6, -21.5], "axis_of_b_in_HSE06": "-0.60 0.80 -0.08", "quadrupole_coupling_eQVzz/h_MHz": {"HSE06": -5.6, "DD-PBE0": -5.7, "r²SCAN": -5.36, "PBEsol": -5.3}, "η_in_HSE06": 0.12}, {"nucleus": "¹⁷O", "count": 1, "place_Å": "1.24 -0.66 -3.10", "from_the_nearest_atom_with_the_most_spin_Å": 2.43, "neighbours": "2 Si at 1.61 Å", "spin_on_each_atom": {"HSE06": 0.02, "DD-PBE0": 0.019, "r²SCAN": 0.021, "PBEsol": 0.022}, "spin_in_its_sphere_in_HSE06": {"s": 0.002, "p": 0.015}, "isotropic_a_MHz": {"HSE06": -12.7, "DD-PBE0": -13.2, "r²SCAN": -14.6, "PBEsol": -12.7}, "core's_part_of_a_in_HSE06_MHz": 2.46, "axial_b_MHz": {"HSE06": -3.61, "DD-PBE0": -3.59, "r²SCAN": -4.01, "PBEsol": -3.74}, "principal_values_in_HSE06_MHz": [-19.9, -9.12, -9.06], "axis_of_b_in_HSE06": "-0.60 0.28 0.74", "quadrupole_coupling_eQVzz/h_MHz": {"HSE06": -5.46, "DD-PBE0": -5.55, "r²SCAN": -5.21, "PBEsol": -5.17}, "η_in_HSE06": 0.19}, {"nucleus": "¹⁷O", "count": 1, "place_Å": "-0.57 -1.08 0.74", "from_the_nearest_atom_with_the_most_spin_Å": 2.35, "neighbours": "1 B at 1.47 Å and 1 Si at 1.58 Å", "spin_on_each_atom": {"HSE06": 0.031, "DD-PBE0": 0.029, "r²SCAN": 0.034, "PBEsol": 0.037}, "spin_in_its_sphere_in_HSE06": {"s": 0.001, "p": 0.027}, "isotropic_a_MHz": {"HSE06": -6.54, "DD-PBE0": -7.85, "r²SCAN": -7.89, "PBEsol": -4.65}, "core's_part_of_a_in_HSE06_MHz": 4.77, "axial_b_MHz": {"HSE06": -6.24, "DD-PBE0": -6.01, "r²SCAN": -6.94, "PBEsol": -6.8}, "principal_values_in_HSE06_MHz": [-19.0, -0.39, -0.2], "axis_of_b_in_HSE06": "0.02 -0.41 0.91", "quadrupole_coupling_eQVzz/h_MHz": {"HSE06": -6.27, "DD-PBE0": -6.36, "r²SCAN": -6.0, "PBEsol": -5.94}, "η_in_HSE06": 0.17}, {"nucleus": "²⁹Si", "count": 1, "place_Å": "-0.73 -2.13 -0.42", "from_the_nearest_atom_with_the_most_spin_Å": 2.37, "neighbours": "4 O at 1.58 to 1.63 Å", "spin_on_each_atom": {"HSE06": -0.001, "DD-PBE0": -0.001, "r²SCAN": -0.001, "PBEsol": 0.001}, "spin_in_its_sphere_in_HSE06": {"s": -0.001, "p": -0.002}, "isotropic_a_MHz": {"HSE06": 6.42, "DD-PBE0": 6.78, "r²SCAN": 5.53, "PBEsol": 5.42}, "axial_b_MHz": {"HSE06": -0.51, "DD-PBE0": -0.51, "r²SCAN": -0.44, "PBEsol": -0.61}, "principal_values_in_HSE06_MHz": [7.01, 6.83, 5.4], "axis_of_b_in_HSE06": "0.18 0.82 -0.54"}], "agreement_between_methods": {"about": "Each is against HSE06. The overlap is 1 − Σ|s − s′|/Σ(|s| + |s′|) over all atoms, and is 1 where their spins are the same. The counts and the mean are over the shells above that have a principal value of 5 MHz or more in HSE06, and the mean is of the changes' sizes, in the principal value whose axis lies nearest to that of HSE06's largest.", "DD-PBE0": {"overlap_of_the_atoms'_spins": 0.99, "shells_with_the_same_sign_of_a": "7 of 7", "same_strongest_shell": true, "mean_change_in_the_largest_principal_value_percent": 2}, "r²SCAN": {"overlap_of_the_atoms'_spins": 0.98, "shells_with_the_same_sign_of_a": "7 of 7", "same_strongest_shell": true, "mean_change_in_the_largest_principal_value_percent": 11}, "PBEsol": {"overlap_of_the_atoms'_spins": 0.96, "shells_with_the_same_sign_of_a": "7 of 7", "same_strongest_shell": true, "mean_change_in_the_largest_principal_value_percent": 6}}, "host_crystal": {"space_group": "P3_221", "primitive_cell_Å": ["4.9192 0.0000 0.0000", "-2.4596 4.2602 0.0000", "0.0000 0.0000 5.4160"], "supercell_matrix": [[-2, 1, 0], [-2, -3, 0], [2, 1, 2]], "nearest_image_Å": 13}, "run_times": ["a rough start in PBEsol or PBEsol+U, an HSE06 relaxation, and the couplings in HSE06 and then in the three other methods, in VASP (145 atoms): 3,589 s on 16 vCPUs (AMD EPYC)."]}